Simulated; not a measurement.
{"formula": "LaAuOS", "space_group": "P2_1", "property": "effective masses", "method": {"name": "r²SCAN without spin–orbit coupling or phonons, as the bare bands' conductivity masses, averaged over each edge's carriers at 300 K", "program": "The DFT code and BoltzTraP2 26.3.1", "known_error": "In our tests against HSE06 with spin–orbit coupling, r²SCAN's mean masses were 8% off for the electrons of 12 semiconductors and 13% off for the holes of nine, which were mostly too light."}, "notes": ["A carrier's mass is the harmonic mean over directions.", "The distance to the next band is the least at one k-point, among the states within 0.1 eV of the edge.", "Spin–orbit coupling on its heavy atoms can change the masses markedly.", "Coordinates of k are in the reciprocal axes of the conventional cell.", "The remaining notes are on the crystal's structure and ground state.", "In our tests on compounds of Rh, Ir, Pd, Pt or Au with oxygen or a halogen, the gap in r²SCAN was typically 30 to 50% narrower than HSE06's, which may itself be too wide."], "structure": {"cell": {"a": 5.921, "b": 5.921, "c": 11.137, "beta": 96.64}, "sites": [["La", "2a", 0.0203, -0.0028, 0.1068], ["La", "2a", 0.4769, 0, 0.8933], ["Au", "2a", 0.1994, 0.3157, 0.4915], ["Au", "2a", 0.5, 0.0612, 0.2907], ["O", "2a", 0.2496, 0.7458, 0.0003], ["O", "2a", 0.2498, 0.2458, 0.997], ["S", "2a", 0.2159, 0.3399, 0.2877], ["S", "2a", 0.2206, 0.2874, 0.6978]], "relaxed_in": "r²SCAN", "starting_structure": "a calculated one from the Open Quantum Materials Database"}, "values": {"electron_mass_mₑ": 1.5, "electron_masses_by_direction_mₑ": {"along b": 0.87, "along a": 1.2, "normal to the ab plane": 26}, "electron_density_of_states_mass_mₑ": 2.2, "effective_density_of_conduction_states_at_300_K_per_cm3": 8.4e+19, "conduction_bottom_at": "Γ", "distance_to_the_next_conduction_band_eV": 0.11, "hole_mass_mₑ": 2.1, "hole_masses_by_direction_mₑ": {"along b": 1.4, "at 5° from a": 1.6, "at 5° from the normal to the ab plane": 9.3}, "hole_density_of_states_mass_mₑ": 3.5, "effective_density_of_valence_states_at_300_K_per_cm3": 1.6e+20, "valence_top_at": "zone-boundary point k = (0.5, 0.5, 0)", "distance_to_the_next_valence_band_eV": 0.0}, "ground_state": {"method": "r²SCAN", "program": "dft", "energy_above_hull_meV_per_atom": 87, "magnetic_order": "none"}, "notes_on_the_results": {"notes": ["Two bands meet at the valence top, to within 5 meV.", "The remaining notes are on the crystal's structure and ground state.", "The crystal lies 87 meV per atom above another structure of this formula, one from OQMD in space group Cmme."]}, "run_times": {"this_property": ["r²SCAN single point with band energies, 5 runs (16 atoms, 24 k-points): from 15 s (bands at 48 k-points) to 80 s (bands at 320 k-points) on 16 vCPUs (AMD EPYC), summing to 4.8 min.", "r²SCAN single point with band energies (16 atoms, 24 k-points, bands at 1 k-point): 17 s on 4 vCPUs (AMD EPYC).", "BoltzTraP2, band interpolation and Boltzmann transport (16 atoms, 7 bands, 564 irreducible k-points): 5 s on 4 vCPUs (AMD EPYC).", "Together these used 79 vCPU-minutes."]}}